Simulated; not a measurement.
{"formula": "Ac3Mg2TaO9", "space_group": "P-3m1", "property": "refractive index and optical absorption", "method": {"name": "r²SCAN by independent particles, moved to HSE06's gap, without excitons, local fields, phonons or spin–orbit coupling", "program": "dft", "known_error": "In our tests on 54 crystals with direct gaps over 1.2 eV, it missed the refractive index measured below the gap by 3% on average, while Abbe numbers were about a quarter too high, and absorption near the edge was often only half the measured."}, "notes": ["The onsets share the error of HSE06's gap. In our tests on 35 oxides of early transition metals to which it gave over 4 eV, HSE06's gap was always wider than the measured one, mostly an edge of absorption, by 1.0 eV on average.", "The remaining notes are on the crystal's structure and ground state.", "In a wide-gap oxide of Ti, V, Nb, Ta, Mo or W, the gap in r²SCAN is typically 0 to 15% below the measured edge of absorption, by our tests.", "With spin–orbit coupling a gap in r²SCAN is usually too narrow, so it needn't be nearer the real one than the gap without."], "caution": "Some of these results are doubtful; see the notes after them.", "structure": {"cell": {"a": 5.684, "c": 7.001}, "sites": [["Mg", "2d", "1/3", "2/3", 0.1691], ["Ac", "1a", 0, 0, 0], ["Ac", "2d", "1/3", "2/3", 0.7083], ["Ta", "1b", 0, 0, 0.5], ["O", "3e", 0.5, 0, 0], ["O", "6i", 0.1621, 0.8379, 0.3344]], "relaxed_in": "r²SCAN", "starting_structure": "a calculated one from the Alexandria database"}, "values": {"refractive_index_at_long_wavelengths": 2.05, "electronic_permittivity": 4.21, "refractive_index_at_589_nm": 2.09, "refractive_index_at_589_nm_by_polarisation": {"across c": 2.08, "along c": 2.1}, "birefringence_at_long_wavelengths": 0.022, "birefringence_at_589_nm": 0.023, "abbe_number": 40, "onset_of_direct_absorption_at_1_per_μm_eV": 5.2, "onset_above_band_gap_eV": 0.33, "onset_of_direct_absorption_at_10_per_μm_eV": 5.87, "direct_absorption_at_589_nm_per_μm": 0, "efficiency_of_an_ideal_solar_cell_0.5_μm_thick_by_direct_absorption_percent": 0.0}, "ground_state": {"method": "r²SCAN", "program": "dft", "energy_above_hull_meV_per_atom": 0, "magnetic_order": "none"}, "notes_on_the_results": {"notes": ["Every transition is moved up by 0.89 eV, which makes the least direct gap 4.87 eV, as in HSE06. That is also its band gap.", "The transition across r²SCAN's least direct gap, at Γ, is weak: its Kane energy 2|p|²/m is 0.07 eV, as a mean over polarisations (0.01 across c and 0.19 along c). Several states lie at each end, and the Kane energy is summed over those at one end. The first transition at that point whose mean Kane energy is 1 eV or more lies 1.57 eV higher.", "Direct absorption that is under 1 per μm, but can still matter in a thick piece, begins at the least direct gap of 4.87 eV.", "Some polarisation reaches 1 per μm at 5.08 eV, and at 5.22 eV all of them do, a spread of 0.14 eV. By axis, it is first reached at 5.22 eV across c and 5.08 eV along c.", "Up to 12 eV, the mean ε₂, smoothed by 0.1 eV, has peaks of 4.7 at 7.1 eV, 6.4 at 9.1 eV and 5.8 at 10.1 eV.", "Spin–orbit coupling, which is left out, narrows the least direct gap by 0.10 eV, and may move the onsets by as much."]}, "run_times": {"this_property": ["HSE06 single point with band energies (15 atoms, 36 k-points, bands at 2 k-points): 22 s on 16 vCPUs (Intel Xeon).", "r²SCAN single point with independent-particle optics, 2 runs (15 atoms, 100 k-points): 24 s (1 k-point for the optics, 67 empty bands) and 23 min (85 empty bands, k·p interpolation between the k-points) on 4 vCPUs (Intel Xeon).", "Together these used 99 vCPU-minutes."]}}